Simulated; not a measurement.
{"material": "amorphous SiO₂/largely crystalline HfO₂ with an oxide layer of Li", "family": "dipole layers between amorphous silica and largely crystalline hafnia", "design": {"dopant": "Li", "codopant": null, "share": 50}, "added_cations_1e14_per_cm2": {"Li": 7.26}, "method": "Learned potentials made this structure. NEP89 quenched the two films, and PET-MAD relaxed them, and then, with every mass set to 25 u, melted the middle of the stack at 5000 K, held it at 3200 K for 4.5 ps, cooled it to 1400 K in 9 ps and then to 100 K, and relaxed it. r²SCAN at 500 eV (PAW, Γ point, dipole correction) then relaxed it for up to 12 steps, towards 0.12 eV/Å. Atoms tagged 0 stayed where the potentials put them, and those tagged 2 moved as one body. The undoped stacks' and crystalline oxides' values were calculated beforehand in the DFT code, with the same PAW files. A threshold shift is the vacuum step of a blank, which is the same stack with a layer of HfO₂, less this stack's.", "check_against_measurements": "This method missed its check: for six elements, differences between mean shifts were 0.32 V off, where 0.25 was allowed and predicting no change gives 0.44. That supports a large change's direction, and not its size. The other quantities are unchecked. No measured shift was compared for Li.", "limits": "There is no silicon channel, gate metal or fixed charge, and the layer was put at the interface by hand. The potentials have no explicit long-range electrostatics. PET-MAD's energies favour large dipoles more than r²SCAN's do, so it probably exaggerates differences between layers. The slab's free faces can set its gap. The melt's height is fixed by an assumed volume for each oxide, which the added thickness mostly repeats.", "note": "This is one small glass. Its step scatters from glass to glass by 0.6 to 1.2 V, depending on the layer, so only the mean of many is a prediction. A state's shares are as the DFT code divides it among the atoms, and another division would give other shares.", "zero_of_the_shifts": "The blank only adds HfO₂ to HfO₂, which should shift nothing, yet its vacuum step lies 0.26 ± 0.05 V from that of the stack with no layer, for an unknown cause. So the zero of these shifts is unsure by about that much, and those from the blank were mostly more negative than the measured ones.", "threshold_shift_of_all_cells_V": {"mean": -0.852, "standard_error": 0.079, "cells": 126, "mean_from_the_stack_with_no_layer": -0.586}, "r2SCAN": {"vacuum_step_hafnia_less_silica_eV": -0.346, "slab_gap_eV": 4.368, "highest_filled_state_shares": {"O": 0.96, "Si": 0.0, "Hf": 0.04, "Li": 0.0}, "lowest_empty_state_shares": {"O": 0.52, "Si": 0.07, "Hf": 0.3, "Li": 0.1}, "threshold_shift_V": -0.681, "largest_force_left_eV_per_angstrom": 0.113, "dopants": {"Li": {"effective_coordination_number": 3.26, "oxygen_bond_angstrom": 1.992, "share_of_its_oxygens_on_Si": 0.58, "share_of_its_oxygens_on_Hf": 0.71}}, "Si_O_Si_bridges": 39, "oxygens_on_one_Si": 18, "O_O_bonds": 0}, "structure_from_the_learned_potentials": {"cell_angstrom": [10.5, 10.5, 27.0], "elements": "O Si O Si O O O O O O Si O Si O O O O Si O Si O O O Si O O Si O O O O Si Si Si O O Si O Si O O O O O O O Si Si Si O Si O Si Si O Si O O O O Si O Si Si O O O O O O Si O O Hf O O O O O O O Hf O O Hf O O Hf Hf Hf Hf O O O O O Hf O O O O O Hf O Hf Hf Hf O Hf O Hf Hf O O O Hf O Hf Hf O O O O Hf O O O O O O Hf O O Hf O O Hf O O Hf Hf O O O Li O Li O Li Li O O Li Li Li Li", "tags": "100011000101101101011011100110011111000111001110001001111000010000000100112112122211122211122211212112212121122112112112212212222112221121122211111111111111", "positions_angstrom": [[1.05, 3.572, 9.779], [8.499, 0.38, 6.246], [6.005, 5.307, 7.838], [9.253, 5.872, 6.781], [7.664, 2.382, 11.608], [7.213, 3.749, 9.418], [2.183, 1.842, 8.026], [8.112, 10.235, 7.689], [0.698, 2.908, 6.106], [6.605, 1.045, 9.505], [9.8, 2.844, 6.953], [9.222, 4.29, 11.214], [0.985, 2.078, 9.14], [5.594, 0.103, 7.219], [4.082, 5.096, 12.13], [8.668, 8.042, 15.814], [1.512, 9.627, 7.695], [6.756, 7.906, 10.517], [10.091, 1.973, 8.29], [9.666, 7.129, 9.596], [4.698, 4.276, 9.875], [7.318, 10.379, 5.234], [6.497, 8.965, 9.288], [5.237, 5.31, 11.066], [6.722, 8.416, 12.045], [7.854, 5.862, 5.948], [1.434, 7.113, 5.931], [0.285, 0.666, 13.765], [2.69, 8.408, 9.693], [1.994, 0.681, 5.666], [9.397, 4.352, 7.319], [1.865, 7.223, 13.672], [1.221, 4.07, 17.009], [0.303, 4.517, 10.864], [0.286, 7.163, 14.101], [1.884, 9.802, 11.896], [5.011, 2.874, 6.031], [5.503, 6.865, 5.73], [4.252, 7.87, 5.738], [8.275, 7.229, 10.427], [2.618, 8.527, 14.31], [0.9, 0.977, 10.255], [9.069, 6.907, 8.044], [4.816, 9.271, 5.022], [0.118, 8.439, 10.096], [1.797, 7.288, 12.003], [7.7, 3.827, 10.959], [2.5, 8.381, 8.087], [2.096, 2.129, 6.422], [8.59, 2.023, 6.223], [1.62, 8.501, 10.942], [5.71, 4.23, 5.45], [5.738, 3.947, 8.714], [9.385, 0.99, 14.577], [8.114, 0.113, 14.036], [7.28, 0.919, 11.019], [0.163, 5.954, 10.095], [1.685, 7.072, 7.551], [0.053, 6.23, 5.813], [9.991, 10.393, 5.94], [1.025, 9.971, 6.165], [5.571, 6.762, 10.428], [6.66, 10.376, 8.401], [6.28, 5.552, 6.237], [3.852, 8.416, 7.205], [5.303, 1.534, 5.149], [3.381, 3.003, 5.997], [5.571, 2.79, 7.575], [1.128, 8.597, 5.337], [2.825, 1.869, 12.936], [5.718, 0.02, 5.596], [2.946, 6.941, 5.246], [1.266, 2.464, 17.286], [8.236, 3.89, 16.104], [6.29, 9.161, 20.158], [4.501, 10.33, 14.002], [4.225, 3.403, 14.652], [6.288, 3.914, 20.159], [5.862, 8.093, 14.748], [8.041, 3.588, 21.97], [8.04, 8.84, 21.971], [4.538, 5.028, 20.453], [6.651, 4.806, 11.718], [1.024, 0.076, 18.352], [9.861, 1.252, 17.874], [9.789, 9.162, 20.154], [1.047, 1.146, 21.918], [8.039, 10.277, 20.444], [2.792, 6.369, 17.83], [2.745, 0.99, 17.786], [6.133, 1.068, 17.76], [9.792, 1.188, 19.963], [4.541, 1.146, 21.917], [2.787, 3.915, 20.16], [1.102, 4.988, 18.345], [9.086, 3.026, 17.619], [4.541, 10.276, 20.445], [9.036, 2.6, 14.633], [1.038, 3.586, 21.978], [2.813, 0.141, 15.931], [2.526, 5.843, 14.166], [6.29, 6.438, 19.968], [2.789, 7.692, 21.549], [4.437, 10.347, 18.256], [2.789, 2.439, 21.545], [2.918, 4.103, 13.302], [9.79, 2.442, 21.546], [8.495, 5.771, 16.917], [7.268, 6.709, 15.321], [1.035, 8.839, 21.972], [1.039, 5.027, 20.452], [10.171, 6.684, 16.002], [6.044, 0.554, 12.021], [2.792, 1.192, 19.957], [9.631, 0.447, 16.085], [6.41, 9.737, 13.478], [4.535, 3.586, 21.973], [4.406, 9.205, 15.868], [2.308, 0.103, 13.825], [9.793, 3.911, 20.158], [8.032, 1.149, 21.915], [4.523, 5.193, 18.273], [1.046, 6.399, 21.921], [1.038, 10.278, 20.444], [1.248, 7.291, 16.964], [2.794, 6.442, 19.965], [2.788, 9.166, 20.163], [9.789, 6.438, 19.968], [8.041, 6.398, 21.923], [6.592, 2.709, 16.635], [4.751, 3.922, 16.529], [6.288, 1.189, 19.959], [4.541, 8.836, 21.971], [6.29, 7.69, 21.549], [8.525, 5.575, 14.302], [8.022, 0.279, 18.251], [9.79, 7.694, 21.547], [4.189, 7.646, 17.121], [6.095, 10.249, 16.254], [6.288, 2.441, 21.543], [8.041, 5.028, 20.45], [4.54, 6.395, 21.927], [0.154, 4.563, 15.866], [4.312, 2.306, 17.645], [2.479, 0.999, 11.204], [2.718, 4.628, 16.563], [9.815, 10.363, 9.531], [1.014, 4.356, 12.309], [4.73, 1.712, 13.47], [9.379, 6.593, 12.949], [6.258, 5.132, 15.961], [8.608, 0.048, 10.949], [10.28, 0.459, 11.817], [8.138, 9.74, 16.388], [5.665, 6.72, 18.202], [9.995, 4.04, 13.753]]}, "structure_after_r2SCAN": {"cell_angstrom": [10.5, 10.5, 27.0], "elements": "O Si O Si O O O O O O Si O Si O O O O Si O Si O O O Si O O Si O O O O Si Si Si O O Si O Si O O O O O O O Si Si Si O Si O Si Si O Si O O O O Si O Si Si O O O O O O Si O O Hf O O O O O O O Hf O O Hf O O Hf Hf Hf Hf O O O O O Hf O O O O O Hf O Hf Hf Hf O Hf O Hf Hf O O O Hf O Hf Hf O O O O Hf O O O O O O Hf O O Hf O O Hf O O Hf Hf O O O Li O Li O Li Li O O Li Li Li Li", "tags": "100011000101101101011011100110011111000111001110001001111000010000000100112112122211122211122211212112212121122112112112212212222112221121122211111111111111", "positions_angstrom": [[1.006, 3.543, 9.789], [8.499, 0.38, 6.246], [6.005, 5.307, 7.838], [9.253, 5.872, 6.781], [7.177, 2.345, 11.694], [7.185, 3.71, 9.426], [2.183, 1.842, 8.026], [8.112, 10.235, 7.689], [0.698, 2.908, 6.106], [6.518, 1.057, 9.465], [9.8, 2.844, 6.953], [9.101, 3.98, 11.243], [0.982, 2.058, 9.134], [5.594, 0.103, 7.219], [3.945, 5.102, 12.074], [8.178, 7.894, 15.496], [1.512, 9.627, 7.695], [6.655, 7.882, 10.532], [10.091, 1.973, 8.29], [9.556, 7.07, 9.61], [4.649, 4.27, 9.831], [7.318, 10.379, 5.234], [6.486, 8.968, 9.303], [5.114, 5.331, 11.025], [6.667, 8.273, 12.097], [7.854, 5.862, 5.948], [1.434, 7.113, 5.931], [-0.078, 0.645, 13.588], [2.633, 8.388, 9.693], [1.994, 0.681, 5.666], [9.397, 4.352, 7.319], [1.548, 7.111, 13.558], [0.731, 3.847, 16.721], [0.138, 4.396, 10.867], [-0.061, 7.027, 13.852], [1.646, 9.716, 11.825], [5.011, 2.874, 6.031], [5.503, 6.865, 5.73], [4.252, 7.87, 5.738], [8.162, 7.173, 10.428], [2.248, 8.418, 14.244], [0.855, 0.912, 10.19], [9.069, 6.907, 8.044], [4.816, 9.271, 5.022], [0.024, 8.356, 10.031], [1.665, 7.182, 11.901], [7.523, 3.739, 11.006], [2.5, 8.381, 8.087], [2.096, 2.129, 6.422], [8.59, 2.023, 6.223], [1.49, 8.415, 10.881], [5.71, 4.23, 5.45], [5.738, 3.947, 8.714], [8.993, 0.908, 14.359], [7.715, 0.064, 13.822], [7.072, 0.857, 11.025], [-0.068, 5.828, 10.131], [1.685, 7.072, 7.551], [0.053, 6.23, 5.813], [9.991, 10.393, 5.94], [1.025, 9.971, 6.165], [5.43, 6.788, 10.378], [6.66, 10.376, 8.401], [6.28, 5.552, 6.237], [3.852, 8.416, 7.205], [5.303, 1.534, 5.149], [3.381, 3.003, 5.997], [5.571, 2.79, 7.575], [1.128, 8.597, 5.337], [2.526, 1.819, 12.788], [5.718, 0.02, 5.596], [2.946, 6.941, 5.246], [0.747, 2.24, 17.005], [7.772, 3.726, 15.908], [5.757, 8.877, 19.882], [4.073, 10.229, 13.778], [3.98, 3.247, 14.458], [5.755, 3.63, 19.884], [5.331, 7.885, 14.538], [7.508, 3.304, 21.695], [7.507, 8.556, 21.695], [4.005, 4.744, 20.177], [6.551, 4.866, 11.661], [0.511, -0.15, 18.083], [9.368, 1.056, 17.632], [9.256, 8.878, 19.879], [0.514, 0.862, 21.642], [7.506, 9.993, 20.169], [2.283, 6.117, 17.565], [2.234, 0.797, 17.554], [5.632, 0.803, 17.466], [9.259, 0.904, 19.688], [4.008, 0.862, 21.642], [2.253, 3.631, 19.884], [0.612, 4.738, 18.07], [8.612, 2.853, 17.397], [4.007, 9.992, 20.17], [8.611, 2.505, 14.44], [0.504, 3.302, 21.702], [2.367, 0.012, 15.717], [2.264, 5.774, 14.087], [5.756, 6.154, 19.692], [2.256, 7.408, 21.274], [3.935, 10.07, 17.923], [2.255, 2.155, 21.269], [2.712, 4.079, 13.182], [9.256, 2.158, 21.27], [8.053, 5.633, 16.66], [6.789, 6.534, 15.074], [0.502, 8.555, 21.696], [0.506, 4.743, 20.177], [9.698, 6.528, 15.721], [5.781, 0.286, 11.839], [2.258, 0.908, 19.682], [9.2, 0.285, 15.841], [6.01, 9.625, 13.459], [4.002, 3.302, 21.698], [3.878, 8.959, 15.665], [1.964, 0.087, 13.681], [9.259, 3.627, 19.883], [7.499, 0.865, 21.639], [3.993, 4.932, 18.038], [0.512, 6.115, 21.646], [0.505, 9.994, 20.169], [0.764, 7.084, 16.722], [2.261, 6.158, 19.69], [2.254, 8.882, 19.887], [9.256, 6.154, 19.692], [7.508, 6.114, 21.648], [6.133, 2.502, 16.435], [4.337, 3.689, 16.37], [5.754, 0.905, 19.683], [4.007, 8.552, 21.695], [5.757, 7.406, 21.274], [8.098, 5.489, 14.052], [7.516, 0.041, 17.96], [9.256, 7.41, 21.271], [3.691, 7.384, 16.884], [5.647, 10.07, 15.882], [5.754, 2.157, 21.267], [7.508, 4.744, 20.175], [4.006, 6.111, 21.652], [-0.32, 4.406, 15.596], [3.845, 2.064, 17.45], [2.449, 0.832, 11.107], [2.246, 4.334, 16.279], [9.668, 10.448, 9.438], [0.833, 4.273, 12.302], [4.381, 1.63, 13.36], [8.782, 6.796, 12.735], [5.805, 4.996, 15.873], [8.496, 0.15, 10.901], [10.176, 0.452, 11.691], [7.725, 9.577, 16.145], [5.206, 6.358, 17.867], [9.621, 4.012, 13.598]]}, "run_times": ["melt and quench of 2 cells with the learned potential PET-MAD, 64 runs (156 atoms): 1,979 to 5,468 s each on 4 vCPUs (AMD EPYC, Intel Xeon).", "r²SCAN relaxation, 126 runs (156 atoms): 79 to 797 s each on 16 vCPUs (AMD EPYC, Intel Xeon).", "HSE06 single point, 4 runs (156 atoms): 360 to 636 s each on 16 vCPUs (AMD EPYC, Intel Xeon)."]}